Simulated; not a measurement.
{"formula": "GdCuS2", "space_group": "P2_1/c", "property": "band gap", "method": {"name": "HSE06, without phonons or spin–orbit coupling", "program": "dft", "known_error": "In our tests on 80 compounds of Cu or Ag, HSE06 missed the measured gap by 0.35 eV on average, and was usually too narrow."}, "notes": ["HSE06 with spin–orbit coupling isn't set up here for magnets.", "The remaining notes are on the crystal's structure and ground state.", "r²SCAN can choose the wrong magnetic order, or give one to a crystal that really has none."], "caution": "The crystal's structure or ground state is in some doubt; see the notes after the results.", "structure": {"cell": {"a": 6.417, "b": 7.047, "c": 6.761, "beta": 97.59}, "sites": [["Gd", "4e", 0.1924, 0.0505, 0.3019], ["Cu", "4e", 0.4188, 0.6579, 0.4464], ["S", "4e", 0.0789, 0.7268, 0.4975], ["S", "4e", 0.412, 0.1153, 0.7209]], "relaxed_in": "r²SCAN", "starting_structure": "a measured one from the Crystallography Open Database"}, "values": {"band_gap_eV": 2.19, "gap_type": "direct", "valence_top_at": "Γ", "conduction_bottom_at": "Γ", "least_direct_gap_eV": 2.19, "band_gap_with_spin_orbit_eV": null}, "ground_state": {"method": "r²SCAN", "program": "dft", "energy_above_hull_meV_per_atom": 0, "band_gap_eV": 1.5, "magnetic_order": "antiferromagnetic", "kind_of_order_is_decided_in_this_method": false}, "notes_on_the_results": {"notes": ["The remaining notes are on the crystal's structure and ground state.", "Learned potentials relaxed some other structures of this formula and put them higher, and DFT didn't calculate them, so one may still be lower.", "The magnetic order is undecided, since the lowest states are too close to rank with confidence.", "The gap depends on the order: in r²SCAN and on the same k-points, another state, with a net moment of 3.5 μB per formula unit, has a gap that is 0.09 eV narrower."]}, "run_times": {"this_property": ["HSE06 single point with band energies (16 atoms, 24 k-points, bands at 4 k-points, spin-polarised): 67 s on 16 vCPUs (AMD EPYC)."]}}